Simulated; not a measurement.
{"formula": "Li3RhH4", "space_group": "Cmcm", "property": "electric field gradients and quadrupole couplings", "method": {"name": "r²SCAN", "program": "dft", "known_error": "In our tests on 74 crystals, 83 quadrupole couplings of various elements lay typically 10% from the measured ones, and within 25% four times in five, though small ones can be far off."}, "notes": ["The gradients are for atoms at rest. Vzz is the tensor's principal value of largest size. A coupling is the size of eQVzz/h, for the isotope's tabulated quadrupole moment Q (Stone, IAEA, INDC(NDS)-0833, 2021). A site's number counts its element's sites in the structure's order.", "Our tests had no ²H."], "caution": "Some of these results are doubtful; see the notes after them.", "values": {"sites": {"Li1": {"Vzz_1e21_V_per_m2": 0.16, "asymmetry": 0.99, "isotope": "7Li", "quadrupole_coupling_size_MHz": 0.155, "highest_NQR_line_MHz": 0.089}, "Li2": {"Vzz_1e21_V_per_m2": 0.145, "asymmetry": 0.61, "Vzz_axis": "towards a neighbouring H", "isotope": "7Li", "quadrupole_coupling_size_MHz": 0.14, "highest_NQR_line_MHz": 0.074}, "Rh": {"Vzz_1e21_V_per_m2": 16.7, "asymmetry": 0.05}, "H1": {"Vzz_1e21_V_per_m2": 0.85, "asymmetry": 0.27, "isotope": "2H", "quadrupole_coupling_size_MHz": 0.058, "highest_NQR_line_MHz": 0.048}, "H2": {"Vzz_1e21_V_per_m2": 1.08, "asymmetry": 0.18, "isotope": "2H", "quadrupole_coupling_size_MHz": 0.075, "highest_NQR_line_MHz": 0.059}}}, "structure": {"cell": {"a": 3.743, "b": 8.901, "c": 8.793}, "sites": [["Li", "4c", 0, 0.0099, 0.25], ["Li", "8f", 0, 0.3373, 0.0699], ["Rh", "4c", 0, 0.7015, 0.25], ["H", "8f", 0, 0.1691, 0.6132], ["H", "8f", 0, 0.4362, 0.6232]], "relaxed_in": "r²SCAN", "starting_structure": "a calculated one from the Materials Project"}, "ground_state": {"method": "r²SCAN", "program": "dft", "energy_above_hull_meV_per_atom": 0, "magnetic_order": "none"}, "notes_on_the_results": {"notes": ["Where the asymmetry is near 1, Vzz's sign and axis say little.", "The remaining notes are on the crystal's structure and ground state.", "At its size, the gap in r²SCAN is typically 20 to 40% too narrow, by our tests, and can be under half the real one."]}, "run_times": {"this_property": ["r²SCAN single point with electric field gradients (16 atoms, 320 k-points): 7 s on 4 vCPUs (AMD EPYC)."]}}